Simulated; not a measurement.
{"formula": "Ba2TiS4", "space_group": "Pnma", "property": "relaxed structure and formation energy", "method": {"name": "r²SCAN+rVV10", "program": "dft", "known_error": "On compounds with a large volume per atom in our tests, it missed measured formation enthalpies by 0.06 eV per atom and volumes by 1.7% on average. Its competing phases and elements may have used any of our builds. Put on one zero, their energies agreed within 0.13 meV per atom in nine of ten, but about one magnetic run in fifty ended in another state."}, "notes": ["A learned potential took the relaxation's first steps, and DFT finished it. No distortion of lower symmetry was looked for, except any that an order of spins or orbitals brings, so the crystal may be unstable against one.", "The hull is built from a list of measured and predicted phases of these elements, in the same method. Most of those were relaxed by a learned potential and then loosely by DFT, which in a few left the potential's cell as it was.", "In our tests the cohesive energies of 22 transition metals missed by 0.4 eV per atom on average, and a compound carries its elements' errors in proportion.", "A label such as Ba1 counts that element's sites, in the structure's order.", "The formation energy is relative to bcc Ba, ω-Ti (lower in r²SCAN+rVV10 than its usual form) and orthorhombic S₈.", "The gap in r²SCAN+rVV10 is typically 20 to 30% too narrow, by our tests."], "caution": "Some of these results are doubtful; see the notes after them.", "structure": {"cell": {"a": 9.083, "b": 6.815, "c": 12.329}, "sites": [["Ba", "4c", 0.0246, 0.25, 0.1734], ["Ba", "4c", 0.367, 0.25, 0.9168], ["Ti", "4c", 0.2721, 0.25, 0.5737], ["S", "4c", 0.0187, 0.25, 0.9067], ["S", "4c", 0.1927, 0.25, 0.4009], ["S", "8d", 0.1672, 0.5096, 0.6503]], "relaxed_in": "r²SCAN+rVV10", "before_relaxation": {"source": "a measured one from the Crystallography Open Database", "space_group": "Pnma", "cell": {"a": 9.056, "b": 6.854, "c": 12.304}, "sites": [["Ba", "4c", 0.0227, 0.25, 0.1738], ["Ba", "4c", 0.3655, 0.25, 0.9125], ["Ti", "4c", 0.271, 0.25, 0.5736], ["S", "4c", 0.019, 0.25, 0.907], ["S", "4c", 0.188, 0.25, 0.403], ["S", "8d", 0.169, 0.514, 0.651]]}}, "values": {"formation_energy_eV_per_atom": -2.14, "energy_above_hull_meV_per_atom": 0, "cohesive_energy_eV_per_atom": 5.24, "band_gap_eV": 2.4, "gap_is_direct": true, "least_direct_gap_eV": 2.4, "density_g_per_cm3": 3.92, "volume_Å3_per_atom": 27.25, "magnetic_order": "none", "dimensions_of_bonding": 3, "is_polar": false, "nearest_neighbours_Å": {"Ti–S": 2.22, "Ba–S": 3.15}, "neighbours": {"Ba1": "9 S at 3.15 to 3.57 Å", "Ba2": "8 S at 3.17 to 3.71 Å and 1 Ti at 3.68 Å [3 more S at 4.15 to 4.22 Å]", "Ti": "4 S (2 at 2.22 and 2 at 2.25 Å) [TiS₄ tetrahedron, angles 105 to 115°]", "S1": "1 Ti at 2.25 Å and 4 Ba (1 at 3.17, 1 at 3.29 and 2 at 3.57 Å)", "S2": "1 Ti at 2.25 Å and 5 Ba at 3.15 to 3.71 Å", "S3": "1 Ti at 2.22 Å and 4 Ba at 3.23 to 3.35 Å"}, "lowest_mixture_of_other_formulas": [{"formula": "Ba3TiS5", "space_group": "I4/mcm", "share_of_atoms": 0.643, "formation_energy_eV_per_atom": -2.221, "structure_is_from": "the Materials Project"}, {"formula": "BaTiS3", "space_group": "Cc", "share_of_atoms": 0.357, "formation_energy_eV_per_atom": -1.979, "structure_is_from": "Alexandria"}], "energy_above_that_mixture_meV_per_atom": -5}, "measured": ["Measured at an unlisted temperature: a = 9.056 Å, b = 6.854 Å and c = 12.304 Å (Onoda and Saeki, Materials Research Bulletin 24, 1337, 1989; COD 1530516). The relaxed volume is 0.1% smaller. In the measured cell, the relaxed fractional coordinates put every atom within 0.06 Å of its measured place.", "Measured: volume 27.27 Å³/atom (diffraction)."], "notes_on_the_results": {"notes": ["Through its 9 S, Ba1 shares faces with 4 Ba, edges with 6 Ba and 3 Ti, and corners with 5 Ba and 3 Ti. Through its 8 S, Ba2 shares faces with 4 Ba and 1 Ti, edges with 4 Ba and 2 Ti, and corners with 5 Ba and 1 Ti. Through its 4 S, Ti shares a face with 1 Ba, edges with 5 Ba, and corners with 4 Ba.", "Learned potentials relaxed some other structures of this formula and put them higher, and DFT didn't calculate them, so one may still be lower. The nearest is in space group I4/mmm, and is estimated to lie about 20 meV per atom higher.", "The relaxed crystal is itself among the listed phases, one from the Materials Project, and the Materials Project or the COD lists a sample in its space group.", "No moments survive from a start with parallel spins.", "The band gap is direct, at Γ."]}, "run_times": {"relaxation_and_ground_state": ["The learned potential PET-MAD, first guess at the structure, which DFT may not use (28 atoms): 14 s on 4 vCPUs (AMD EPYC).", "r²SCAN+rVV10 single point, 2 runs (28 atoms): 10 s (12 k-points, spin-polarised) and 17 s (48 k-points) on 16 vCPUs (AMD EPYC).", "r²SCAN+rVV10 relaxation (28 atoms, 12 k-points, 6 steps): 15 s on 16 vCPUs (AMD EPYC).", "r²SCAN+rVV10 single point with band energies, 2 runs (28 atoms, 18 k-points): 11 s (bands at 19 k-points) and 20 s (bands at 44 k-points) on 16 vCPUs (AMD EPYC).", "Together these used 20 vCPU-minutes."]}}